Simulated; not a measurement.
{"formula": "BaGa2Se2S2", "space_group": "Cccm", "property": "band gap under pressure", "method": {"name": "r²SCAN+rVV10, from cells of slightly less and more volume with the shape and atoms relaxed, at 0 K", "program": "dft", "known_error": "In our tests of r²SCAN on nine mostly stiff crystals without moments, the gap's dE/d ln V was on average 1.0 eV from the measured one and its dE/dP 7 meV per GPa, though a soft crystal's error per GPa can be many times that."}, "notes": ["The remaining notes are on the crystal's structure and ground state.", "The gap in r²SCAN+rVV10 is typically 20 to 30% too narrow, by our tests."], "caution": "Some of these results are doubtful; see the notes after them.", "structure": {"cell": {"a": 6.145, "b": 11.006, "c": 11.214}, "sites": [["Ba", "4a", 0, 0, 0.25], ["Ga", "8l", 0.0077, 0.2567, 0], ["Se", "8l", 0.2431, 0.9156, 0], ["S", "8k", 0.25, 0.25, 0.1556]], "relaxed_in": "r²SCAN+rVV10", "starting_structure": "a calculated one, made by putting other elements into a structure from the Materials Project or the Crystallography Open Database and relaxing it with the learned potential PET-OMat"}, "values": {"gap_slope_with_pressure_meV_per_GPa": -16.4, "gap_slope_with_log_volume_eV": 0.55, "least_direct_gap_slope_with_log_volume_eV": 0.69, "hydrostatic_bulk_modulus_GPa": 33.2}, "ground_state": {"method": "r²SCAN+rVV10", "program": "dft", "energy_above_hull_meV_per_atom": 11, "band_gap_eV": 2.5, "magnetic_order": "none"}, "notes_on_the_results": {"notes": ["With 2% less and more volume (steps of 0.02 in ln V), and the shape and atoms relaxed, the pressure changes by +0.70 and −0.63 GPa, which is a bulk modulus of 33.2 GPa. Each 1% of volume changes a by 0.20%, b by 0.39% and c by 0.41%.", "The r²SCAN+rVV10 gap changes by −11 meV when squeezed and by +11 meV when stretched, so dE/d ln V is 0.55 eV and dE/dP is −16.4 meV per GPa.", "The least direct gap changes by −14 meV when squeezed and by +14 meV when stretched, so its dE/d ln V is 0.69 eV and its dE/dP is −20.8 meV per GPa.", "A slope of under 1 eV in the volume is within the method's error, so even its sign is unsure."]}, "run_times": {"this_property": ["r²SCAN+rVV10 relaxation in a fixed cell, 8 runs (14 atoms, 108 k-points): from 11 s to 23 s (both of those: 1 step) on 16 vCPUs (AMD EPYC), summing to 2.2 min.", "r²SCAN+rVV10 single point with band energies (14 atoms, 32 k-points, bands at 23 k-points): 8 s on 16 vCPUs (AMD EPYC).", "r²SCAN+rVV10 single point with band energies, 2 runs (14 atoms, 24 k-points, bands at 23 k-points): 28 to 29 s each on 4 vCPUs (Intel Xeon).", "Together these used 41 vCPU-minutes."]}}